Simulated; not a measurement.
{"series": "CH3C(C)CH* → CH3C(C)C* + H*, on the clean faces of conductors", "what_changes": "the face", "about": "These values are gathered from the members' own records, and the series may have further members that aren't given here. A pair of members is compared in the methods that have both. The methods disagree on it if two put it in opposite orders, each by more than any stated margin, and it's otherwise too close to tell if one is within that margin. Signs are counted likewise. A percentage is null where the mean size is within the margin. Agreement between methods doesn't show that they're right.", "quantities": [{"quantity": "the reaction's energy, in eV", "methods_and_checks": ["Plane-wave PAW DFT. rev-vdW-DF2 made the structures and vibrations, from starts that learned potentials proposed, and r²SCAN+rVV10, optB88-vdW and RPBE are single points on those structures. optB88-vdW is close kin to rev-vdW-DF2, so their agreement shows little, and RPBE has no dispersion, so it binds large fragments too weakly. A star marks what is adsorbed. Each fragment is alone in its cell on a clean face, where a film that grows is crowded and rough. Energies are electronic, with no zero-point energy unless they say so. Against 9 binding energies of H, O and small molecules on Ru, Rh and Ir, derived from measurements, the mean absolute error was 0.33 eV (29% of the mean size) in rev-vdW-DF2, 0.49 (43%) in r²SCAN+rVV10, 0.33 (29%) in optB88-vdW and 0.29 (25%) in RPBE. In rev-vdW-DF2, all of them were too strong. RPBE's error is mostly that of NH₃ and two alkanes, which it binds too weakly or not at all. In rev-vdW-DF2, 7 differences between them of over 0.2 eV (0.61 on average) were 25% off, and 100% had the right sign. So rev-vdW-DF2 missed our pass mark (0.2 eV and 25%, with differences under 50% off and 85% right in sign). Trends between faces are barely tested. No measured case had a halogen, a precursor or a large ligand, or was on Mo or a compound."], "members": [{"member": "Ir(111)", "rev-vdW-DF2": 0.35, "r²SCAN+rVV10": 0.31, "optB88-vdW": 0.4, "RPBE": 0.4}, {"member": "Ni(111)", "rev-vdW-DF2": 0.1, "r²SCAN+rVV10": 0.1, "optB88-vdW": 0.15, "RPBE": 0.17}, {"member": "Rh(111)", "rev-vdW-DF2": 0.2, "r²SCAN+rVV10": 0.15, "optB88-vdW": 0.28, "RPBE": 0.26}, {"member": "Ru(0001)", "rev-vdW-DF2": 0.07, "r²SCAN+rVV10": 0.05, "optB88-vdW": 0.16, "RPBE": 0.14}, {"member": "Ru(10-15)", "rev-vdW-DF2": 0.31, "r²SCAN+rVV10": 0.25, "optB88-vdW": 0.36, "RPBE": 0.37}], "agreement": {"margin": 0.05, "all methods but RPBE": {"on_each_member's_sign": {"agree": 4, "disagree": 0, "too_close_to_tell": 1}, "on_each_pair's_order": {"agree": 7, "disagree": 0, "too_close_to_tell": 3}}, "all methods": {"on_each_member's_sign": {"agree": 4, "disagree": 0, "too_close_to_tell": 1}, "on_each_pair's_order": {"agree": 7, "disagree": 0, "too_close_to_tell": 3}}, "r²SCAN+rVV10 against rev-vdW-DF2": {"on_each_member's_sign": {"agree": 4, "disagree": 0, "too_close_to_tell": 1}, "on_each_pair's_order": {"agree": 7, "disagree": 0, "too_close_to_tell": 3}, "mean_difference": -0.034, "mean_absolute_difference_as_percent_of_the_mean_size": 16.5, "mean_absolute_difference_in_changes_between_members_as_percent_of_their_mean_size": 19.5}, "optB88-vdW against rev-vdW-DF2": {"on_each_member's_sign": {"agree": 5, "disagree": 0}, "on_each_pair's_order": {"agree": 8, "disagree": 0, "too_close_to_tell": 2}, "mean_difference": 0.064, "mean_absolute_difference_as_percent_of_the_mean_size": 31.1, "mean_absolute_difference_in_changes_between_members_as_percent_of_their_mean_size": 14.3}, "RPBE against rev-vdW-DF2": {"on_each_member's_sign": {"agree": 5, "disagree": 0}, "on_each_pair's_order": {"agree": 8, "disagree": 0, "too_close_to_tell": 2}, "mean_difference": 0.062, "mean_absolute_difference_as_percent_of_the_mean_size": 30.1, "mean_absolute_difference_in_changes_between_members_as_percent_of_their_mean_size": 6.5}}}, {"quantity": "the barrier, as the rise from the reactants to the highest of them, the top and the products, in eV", "methods_and_checks": ["Plane-wave PAW DFT. rev-vdW-DF2 made the structures and vibrations, from starts that learned potentials proposed, and r²SCAN+rVV10, optB88-vdW and RPBE are single points on those structures. optB88-vdW is close kin to rev-vdW-DF2, so their agreement shows little, and RPBE has no dispersion, so it binds large fragments too weakly. A star marks what is adsorbed. Each fragment is alone in its cell on a clean face, where a film that grows is crowded and rough. Energies are electronic, with no zero-point energy unless they say so. Against 15 barriers of small molecules on Ru, Rh, Ir and NiAl, derived from measurements (three are those of functionals that match molecular beams, one of them RPBE), the mean absolute error was 0.41 eV (46% of the mean size) in rev-vdW-DF2, 0.50 (55%) in r²SCAN+rVV10, 0.35 (39%) in optB88-vdW and 0.16 (18%) in RPBE. On average rev-vdW-DF2 put the 7 from the gas 0.56 eV (77%) too low, the 5 splittings on the surface 0.29 eV (31%) too low and the 3 recombinations 0.28 eV (22%) too high. In rev-vdW-DF2, 29 differences between them of over 0.2 eV (0.87 on average) were 58% off, and 86% had the right sign. So rev-vdW-DF2 missed our pass mark (0.2 eV and 25%, with differences under 50% off and 85% right in sign). RPBE met it. Trends between faces are barely tested. No measured case had a halogen, a precursor or a large ligand, or was on Mo or a silicide."], "members": [{"member": "Ir(111)", "rev-vdW-DF2": 0.85, "r²SCAN+rVV10": 0.83, "optB88-vdW": 0.94, "RPBE": 0.92}, {"member": "Ni(111)", "rev-vdW-DF2": 0.75, "r²SCAN+rVV10": 0.79, "optB88-vdW": 0.8, "RPBE": 0.84}, {"member": "Rh(111)", "rev-vdW-DF2": 0.72, "r²SCAN+rVV10": 0.72, "optB88-vdW": 0.81, "RPBE": 0.8}, {"member": "Ru(0001)", "rev-vdW-DF2": 0.63, "r²SCAN+rVV10": 0.65, "optB88-vdW": 0.71, "RPBE": 0.7}, {"member": "Ru(10-15)", "rev-vdW-DF2": 1.25, "r²SCAN+rVV10": 1.34, "optB88-vdW": 1.34, "RPBE": 1.33}], "agreement": {"margin": 0.05, "all methods but RPBE": {"on_each_member's_sign": {"agree": 5, "disagree": 0}, "on_each_pair's_order": {"agree": 8, "disagree": 0, "too_close_to_tell": 2}}, "all methods": {"on_each_member's_sign": {"agree": 5, "disagree": 0}, "on_each_pair's_order": {"agree": 8, "disagree": 0, "too_close_to_tell": 2}}, "r²SCAN+rVV10 against rev-vdW-DF2": {"on_each_member's_sign": {"agree": 5, "disagree": 0}, "on_each_pair's_order": {"agree": 8, "disagree": 0, "too_close_to_tell": 2}, "mean_difference": 0.026, "mean_absolute_difference_as_percent_of_the_mean_size": 4.0, "mean_absolute_difference_in_changes_between_members_as_percent_of_their_mean_size": 19.0}, "optB88-vdW against rev-vdW-DF2": {"on_each_member's_sign": {"agree": 5, "disagree": 0}, "on_each_pair's_order": {"agree": 9, "disagree": 0, "too_close_to_tell": 1}, "mean_difference": 0.08, "mean_absolute_difference_as_percent_of_the_mean_size": 9.5, "mean_absolute_difference_in_changes_between_members_as_percent_of_their_mean_size": 6.6}, "RPBE against rev-vdW-DF2": {"on_each_member's_sign": {"agree": 5, "disagree": 0}, "on_each_pair's_order": {"agree": 9, "disagree": 0, "too_close_to_tell": 1}, "mean_difference": 0.078, "mean_absolute_difference_as_percent_of_the_mean_size": 9.3, "mean_absolute_difference_in_changes_between_members_as_percent_of_their_mean_size": 3.6}}}]}